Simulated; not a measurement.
{"material": "amorphous B₀.₈Al₀.₂O₁.₅ on monolayer WS₂", "family": "amorphous insulators on monolayer channels", "design": {"channel": "WS2", "host": "B", "guest": "Al", "share": 0.2, "nitrogen": 0}, "what": "one periodic stack of amorphous B₀.₈Al₀.₂O₁.₅ and monolayer WS₂, with two interfaces", "formula": "Al11W12B45H8O88S24", "method": "A stack is periodic, with one perfect trigonal prismatic sheet of 12 formula units between the two faces of a film of the insulator. The film was melted and quenched alone by the learned potential PET-MAD, with every mass set to 25 u, and four hydrogens on each face, which extra anions balance (two H₂O in an oxide). Restraints kept it within 21 Å, the anions apart, and each hydrogen on an anion near its face. That potential, with D3's dispersion, laid the sheet on the film and set the stack's height. Then r²SCAN+rVV10 relaxed its atoms for up to about eight steps at Γ, and r²SCAN at one other k-point lined up the sheet and the film's middle by the potentials at their atoms. The insulator's edges are medians over 6 cells of the glass alone, which PET-MAD quenched and r²SCAN relaxed. They are from PBE0 with 1/ε∞ of exact exchange, in one snapshot of PET-MAD's zero-point and 300 K vibrations. The sheet is cut from the 2H crystal, as r²SCAN+rVV10 relaxes that. Its edges are the free sheet's in HSE06, each moved as spin–orbit coupling moves r²SCAN's. The code is our DFT code, but for the crystal, the spin–orbit shifts and the glass's ε∞, which are VASP's. VASP is version 6.6.1, in our patched build r9 for the channel, and its unpatched build for the permittivity. Stacks and cells of the glass are tested by their structures, with limits of our own, and those that fail are left out of the means. A stack fails if its film flew apart in the melt, if its film is polarised, if it holds a molecule of N₂, or if it partly crystallised. A cell of the glass fails for either of the last two reasons, and also counts as partly crystallised if neighbouring cations' bond-order vectors q₆ overlap by over 0.5 on average. One with a bond between two anions is also run in r²SCAN on 2×2×2 k-points, and fails unless it has a gap of at least 0.5 eV there. Any that fail several tests are counted under only one. The method's own check against measurements was made without these tests. A film counts as polarised if its ions' formal charges, such as −2 for O, add up to a dipole of over 15 e Å, or if its potential varies by over 1 eV with depth. That potential is r²SCAN's at the atoms, less the bulk glass's, averaged over each of six layers 3 Å deep, and without the part that the two surfaces share in the median of this design's films. In 3 of the 6 cells of the glass that count, the relaxation stopped with a force of over 0.1 eV/Å left. The largest is 0.39 eV/Å.", "check_against_measurements": {"summary": "This method failed its check, against 20 barriers for holes by photoemission on MoS₂ and WS₂ of one or more layers. A change of insulator was 1.31 eV off (root mean square), where 0.5 was allowed and predicting no change gives 1.28. The values were 1.0 eV off, and the worst, one each of TiO₂ and ZnO, 2.5 eV. Three changes of channel on silica were 0.95 eV off, against 0.57. Six conduction edges by internal photoemission were from 0.4 eV too low to 1.4 eV too high. These figures are from before hydrogen was tethered to the anions in the melt. The channel's gap, which the barrier for electrons subtracts, is unchecked, as are the density, the permittivity and the bonds.", "properties": {}}, "caveats": ["A stack has a gap if r²SCAN gives it over 0.3 eV at its one k-point. The others are averaged in, and the mean is unsound if they are the majority.", "By our own rule, a cell is partly crystallised if its cations' strongest Bragg peak is over half a perfect crystal's. Glassy ones have 0.15 to 0.4 of it, and some lie between.", "The hybrid's gaps of these glasses can miss those of real films by about 2 eV either way. Silica's is 9.9 eV against a measured 8.9 (Afanas'ev and Stesmans, 2000).", "The quick quench leaves defects in some films, such as molecules of water, or silicon with under four anions."], "caution": "Some of these results are doubtful; see the notes after them.", "this_stack": {"electron_barrier_ev": 2.718, "hole_barrier_ev": 4.509, "r2scan_gap_at_one_k_point_ev": 2.483}, "mean_of_all_stacks": {"electron_barrier_ev": 2.943, "hole_barrier_ev": 4.284, "percent_with_a_gap": 100.0}, "stacks_in_the_mean": "5 of 16", "partly_crystallised": false, "strongest_bragg_peak_of_the_cations": 0.166, "closest_pair_across_without_hydrogen": {"atoms": "S–B", "angstrom": 2.94}, "hydrogens_on_no_anion": 0, "oxygens_with_two_or_more_hydrogens": 0, "quench_ps": 15.3, "structure_from_learned_potential": {"lattice_angstrom": [[10.97, 0.0, 0.0], [-5.485, 9.5, 0.0], [0.0, 0.0, 28.084]], "sites_fractional": [["W", 0.1562, 0.6471, 0.0516], ["S", 0.8228, 0.3142, 0.9966], ["S", 0.8234, 0.3152, 0.108], ["W", 0.3229, 0.98, 0.0518], ["S", 0.9894, 0.648, 0.9961], ["S", 0.9907, 0.6486, 0.1076], ["W", 0.1565, 0.1471, 0.0525], ["S", 0.8229, 0.8153, 0.9978], ["S", 0.8241, 0.8151, 0.1081], ["W", 0.3223, 0.4808, 0.0526], ["S", 0.9896, 0.1471, 0.997], ["S", 0.9906, 0.1483, 0.1083], ["W", 0.489, 0.814, 0.0525], ["S", 0.1568, 0.4801, 0.9963], ["S", 0.1555, 0.4812, 0.1076], ["W", 0.4902, 0.315, 0.0523], ["S", 0.1567, 0.9815, 0.9962], ["S", 0.1569, 0.9798, 0.1071], ["W", 0.6559, 0.6476, 0.0527], ["S", 0.3231, 0.3145, 0.9969], ["S", 0.323, 0.3139, 0.108], ["W", 0.8226, 0.9817, 0.0529], ["S", 0.4889, 0.6469, 0.9972], ["S", 0.4893, 0.6475, 0.1083], ["W", 0.6565, 0.1477, 0.0525], ["S", 0.3238, 0.8144, 0.9961], ["S", 0.3217, 0.8131, 0.1074], ["W", 0.8233, 0.4814, 0.0522], ["S", 0.4903, 0.1483, 0.9966], ["S", 0.4888, 0.1473, 0.1075], ["W", 0.9906, 0.8144, 0.052], ["S", 0.6562, 0.4821, 0.9967], ["S", 0.6565, 0.4814, 0.108], ["W", 0.9896, 0.3144, 0.0522], ["S", 0.656, 0.9807, 0.9971], ["S", 0.6556, 0.9811, 0.1084], ["O", 0.0096, 0.112, 0.8475], ["B", 0.4455, 0.2944, 0.8343], ["O", 0.0335, 0.441, 0.4177], ["B", 0.2518, 0.8602, 0.6428], ["O", 0.3081, 0.0003, 0.3586], ["O", 0.3507, 0.7457, 0.476], ["O", 0.4649, 0.0925, 0.7391], ["O", 0.3224, 0.748, 0.2468], ["B", 0.1312, 0.9515, 0.7543], ["O", 0.4729, 0.3497, 0.4977], ["O", 0.9435, 0.0869, 0.4251], ["O", 0.1991, 0.5203, 0.3349], ["Al", 0.5702, 0.6809, 0.4089], ["B", 0.2278, 0.7388, 0.4933], ["Al", 0.5042, 0.3602, 0.2542], ["O", 0.366, 0.678, 0.6322], ["B", 0.6667, 0.3302, 0.4084], ["B", 0.4539, 0.8394, 0.4486], ["O", 0.946, 0.7486, 0.667], ["O", 0.2798, 0.5419, 0.2093], ["O", 0.2529, 0.7652, 0.3408], ["O", 0.6179, 0.4083, 0.4277], ["O", 0.1669, 0.7077, 0.6433], ["O", 0.6579, 0.7948, 0.6181], ["O", 0.6608, 0.7264, 0.9043], ["Al", 0.3916, 0.1111, 0.5832], ["B", 0.1083, 0.5299, 0.7291], ["B", 0.9901, 0.883, 0.6772], ["O", 0.5882, 0.1925, 0.3951], ["O", 0.4471, 0.593, 0.7798], ["O", 0.2924, 0.9158, 0.6883], ["O", 0.3066, 0.1231, 0.5301], ["O", 0.4299, 0.6145, 0.3683], ["B", 0.748, 0.59, 0.2732], ["O", 0.8821, 0.2474, 0.3289], ["O", 0.5552, 0.7196, 0.7092], ["B", 0.3749, 0.6677, 0.228], ["B", 0.6881, 0.9974, 0.7775], ["O", 0.2803, 0.9269, 0.2792], ["O", 0.6612, 0.4527, 0.2843], ["O", 0.914, 0.874, 0.8849], ["O", 0.8071, 0.9878, 0.9018], ["O", 0.7707, 0.139, 0.4502], ["O", 0.4854, 0.485, 0.2224], ["O", 0.2014, 0.5455, 0.692], ["O", 0.2493, 0.0813, 0.7631], ["O", 0.3388, 0.2282, 0.2788], ["O", 0.0195, 0.565, 0.3289], ["B", 0.8675, 0.4304, 0.591], ["B", 0.5359, 0.6947, 0.8811], ["O", 0.732, 0.7277, 0.3844], ["B", 0.8115, 0.1024, 0.3281], ["O", 0.3144, 0.8554, 0.8108], ["O", 0.4886, 0.2182, 0.2195], ["B", 0.3254, 0.5155, 0.3439], ["Al", 0.6438, 0.0409, 0.408], ["B", 0.6625, 0.0282, 0.6879], ["B", 0.0941, 0.3823, 0.8011], ["O", 0.5313, 0.0021, 0.6739], ["O", 0.95, 0.5398, 0.5606], ["O", 0.8612, 0.4617, 0.6366], ["O", 0.5707, 0.8353, 0.4325], ["B", 0.9953, 0.9946, 0.4272], ["B", 0.9898, 0.5356, 0.5153], ["B", 0.4294, 0.0051, 0.7011], ["B", 0.7813, 0.8491, 0.9021], ["B", 0.7409, 0.9316, 0.6213], ["O", 0.5162, 0.7136, 0.2331], ["O", 0.9727, 0.9128, 0.3874], ["O", 0.4759, 0.3116, 0.8815], ["B", 0.8693, 0.7782, 0.3799], ["O", 0.0154, 0.1797, 0.2338], ["B", 0.4427, 0.3715, 0.6305], ["B", 0.8218, 0.058, 0.5448], ["B", 0.3786, 0.2116, 0.4908], ["O", 0.8699, 0.0446, 0.2984], ["O", 0.8897, 0.6497, 0.2844], ["B", 0.1693, 0.6272, 0.3339], ["B", 0.3183, 0.8662, 0.2393], ["O", 0.8134, 0.3939, 0.4001], ["O", 0.1667, 0.0595, 0.2036], ["B", 0.6878, 0.1745, 0.5656], ["B", 0.9393, 0.6391, 0.3271], ["O", 0.7486, 0.0282, 0.6523], ["O", 0.1015, 0.841, 0.7831], ["Al", 0.9579, 0.3948, 0.3609], ["O", 0.1641, 0.4042, 0.8431], ["O", 0.9807, 0.9677, 0.6424], ["O", 0.8891, 0.4605, 0.4812], ["O", 0.0382, 0.9373, 0.5618], ["O", 0.1174, 0.1905, 0.3083], ["B", 0.9692, 0.9616, 0.5945], ["O", 0.0059, 0.5593, 0.7228], ["Al", 0.5143, 0.672, 0.6504], ["O", 0.9832, 0.252, 0.7875], ["B", 0.926, 0.0056, 0.877], ["B", 0.1821, 0.8306, 0.8196], ["O", 0.5312, 0.5556, 0.4531], ["O", 0.1276, 0.7971, 0.8642], ["B", 0.2787, 0.8981, 0.3281], ["O", 0.7001, 0.0589, 0.5515], ["Al", 0.4051, 0.0757, 0.4087], ["O", 0.4909, 0.7866, 0.8758], ["O", 0.469, 0.559, 0.8636], ["B", 0.5247, 0.7145, 0.7548], ["O", 0.2851, 0.9401, 0.6045], ["O", 0.3331, 0.4044, 0.3234], ["O", 0.6168, 0.0467, 0.8149], ["B", 0.5687, 0.623, 0.2346], ["B", 0.3847, 0.1187, 0.7707], ["O", 0.1271, 0.6043, 0.5033], ["O", 0.0439, 0.9485, 0.7195], ["B", 0.5402, 0.4411, 0.4591], ["O", 0.9095, 0.1015, 0.5078], ["B", 0.2479, 0.6398, 0.6557], ["O", 0.9233, 0.6879, 0.3681], ["O", 0.8116, 0.2954, 0.5737], ["O", 0.5663, 0.8405, 0.7801], ["O", 0.6917, 0.0204, 0.3519], ["O", 0.0587, 0.9807, 0.4651], ["B", 0.9188, 0.4352, 0.437], ["Al", 0.9765, 0.6111, 0.668], ["Al", 0.4702, 0.8702, 0.8274], ["Al", 0.3081, 0.0749, 0.2333], ["O", 0.5608, 0.1612, 0.57], ["O", 0.4566, 0.1903, 0.8107], ["O", 0.397, 0.243, 0.6226], ["B", 0.9991, 0.1372, 0.2805], ["O", 0.3422, 0.9485, 0.2021], ["O", 0.7045, 0.6731, 0.2506], ["O", 0.4858, 0.4984, 0.6392], ["B", 0.258, 0.2735, 0.3033], ["B", 0.8753, 0.1129, 0.4607], ["Al", 0.143, 0.9591, 0.5121], ["O", 0.4115, 0.378, 0.8076], ["O", 0.8531, 0.9916, 0.5831], ["B", 0.933, 0.1259, 0.8094], ["O", 0.3453, 0.1517, 0.4475], ["O", 0.4629, 0.963, 0.4317], ["O", 0.139, 0.4939, 0.772], ["O", 0.2096, 0.8499, 0.4984], ["O", 0.7084, 0.0587, 0.7329], ["B", 0.4378, 0.5113, 0.8175], ["O", 0.8106, 0.0083, 0.7987], ["H", 0.1225, 0.1145, 0.2104], ["H", 0.9271, 0.1347, 0.2169], ["H", 0.3252, 0.4868, 0.2031], ["H", 0.5332, 0.2083, 0.1913], ["H", 0.4777, 0.3956, 0.893], ["H", 0.1349, 0.3176, 0.8602], ["H", 0.597, 0.1195, 0.8048], ["H", 0.0405, 0.7984, 0.8676]]}, "structure_after_r2scan": {"lattice_angstrom": [[10.97, 0.0, 0.0], [-5.485, 9.5, 0.0], [0.0, 0.0, 28.084]], "sites_fractional": [["W", 0.1613, 0.616, 0.0534], ["S", 0.8278, 0.2831, 0.9974], ["S", 0.8278, 0.2827, 0.1093], ["W", 0.3277, 0.949, 0.0532], ["S", 0.9945, 0.6157, 0.9975], ["S", 0.9949, 0.6164, 0.1093], ["W", 0.1615, 0.1153, 0.0535], ["S", 0.8281, 0.7829, 0.9979], ["S", 0.8284, 0.7832, 0.1092], ["W", 0.3271, 0.4487, 0.0538], ["S", 0.9951, 0.1161, 0.9976], ["S", 0.9944, 0.1158, 0.109], ["W", 0.4942, 0.7829, 0.0536], ["S", 0.1614, 0.4493, 0.9975], ["S", 0.1601, 0.4487, 0.1092], ["W", 0.4945, 0.2832, 0.0534], ["S", 0.1615, 0.9494, 0.9971], ["S", 0.1616, 0.9486, 0.1089], ["W", 0.6609, 0.6162, 0.0536], ["S", 0.3277, 0.2828, 0.9976], ["S", 0.3272, 0.2818, 0.1097], ["W", 0.8275, 0.9496, 0.0533], ["S", 0.4931, 0.6152, 0.9981], ["S", 0.4943, 0.6163, 0.1095], ["W", 0.6615, 0.1163, 0.0533], ["S", 0.3279, 0.7825, 0.9974], ["S", 0.3274, 0.7825, 0.1093], ["W", 0.8278, 0.4496, 0.0535], ["S", 0.4947, 0.1165, 0.9975], ["S", 0.4946, 0.116, 0.109], ["W", 0.9953, 0.783, 0.0533], ["S", 0.6611, 0.45, 0.9976], ["S", 0.6611, 0.4496, 0.1095], ["W", 0.9944, 0.2827, 0.0533], ["S", 0.6604, 0.9493, 0.9976], ["S", 0.6614, 0.9498, 0.1094], ["O", 0.0134, 0.0754, 0.8382], ["B", 0.4926, 0.3088, 0.8312], ["O", 0.0415, 0.4628, 0.4244], ["B", 0.2546, 0.8722, 0.6415], ["O", 0.3186, 0.0281, 0.3619], ["O", 0.3481, 0.7592, 0.4707], ["O", 0.4787, 0.0975, 0.7377], ["O", 0.2895, 0.7414, 0.2567], ["B", 0.15, 0.9741, 0.7533], ["O", 0.4676, 0.3696, 0.5012], ["O", 0.9897, 0.1553, 0.431], ["O", 0.1854, 0.5365, 0.3415], ["Al", 0.5654, 0.692, 0.4076], ["B", 0.2327, 0.761, 0.4909], ["Al", 0.4702, 0.3517, 0.2577], ["O", 0.3604, 0.6926, 0.6237], ["B", 0.6783, 0.3595, 0.4147], ["B", 0.4588, 0.8572, 0.4464], ["O", 0.9543, 0.7661, 0.6756], ["O", 0.2572, 0.5423, 0.2164], ["O", 0.2611, 0.7902, 0.3502], ["O", 0.6303, 0.4353, 0.4362], ["O", 0.1646, 0.7203, 0.643], ["O", 0.6556, 0.7993, 0.6123], ["O", 0.6543, 0.7177, 0.903], ["Al", 0.3885, 0.1196, 0.5806], ["B", 0.1107, 0.5148, 0.7204], ["B", 0.0068, 0.9047, 0.6783], ["O", 0.5996, 0.2212, 0.4013], ["O", 0.4636, 0.5799, 0.767], ["O", 0.3016, 0.9288, 0.6862], ["O", 0.2998, 0.1374, 0.5293], ["O", 0.4207, 0.62, 0.3688], ["B", 0.7029, 0.5692, 0.2896], ["O", 0.883, 0.2777, 0.3347], ["O", 0.5406, 0.7357, 0.7016], ["B", 0.3473, 0.6645, 0.238], ["B", 0.6833, 0.98, 0.7767], ["O", 0.2538, 0.9283, 0.2857], ["O", 0.6113, 0.4304, 0.2957], ["O", 0.9054, 0.8418, 0.8795], ["O", 0.8211, 0.9754, 0.8978], ["O", 0.784, 0.1623, 0.4533], ["O", 0.4659, 0.4881, 0.2283], ["O", 0.192, 0.5356, 0.6789], ["O", 0.2715, 0.0954, 0.7659], ["O", 0.3, 0.2255, 0.2797], ["O", 0.0228, 0.6, 0.3387], ["B", 0.8654, 0.4435, 0.5972], ["B", 0.535, 0.6891, 0.8763], ["O", 0.7223, 0.7236, 0.3814], ["B", 0.8023, 0.1361, 0.3264], ["O", 0.3162, 0.8574, 0.8062], ["O", 0.4519, 0.2099, 0.2222], ["B", 0.31, 0.522, 0.3467], ["Al", 0.656, 0.0744, 0.4105], ["B", 0.664, 0.0231, 0.6873], ["B", 0.1084, 0.3404, 0.7847], ["O", 0.5394, 0.0094, 0.6707], ["O", 0.9629, 0.5486, 0.568], ["O", 0.8557, 0.4799, 0.6418], ["O", 0.5725, 0.8495, 0.4303], ["B", 0.9951, 0.0308, 0.4263], ["B", 0.0007, 0.5555, 0.5219], ["B", 0.4395, 0.0133, 0.699], ["B", 0.7806, 0.8324, 0.8986], ["B", 0.743, 0.9341, 0.6191], ["O", 0.4866, 0.7095, 0.2471], ["O", 0.922, 0.9525, 0.3876], ["O", 0.5354, 0.3402, 0.877], ["B", 0.8606, 0.8115, 0.3789], ["O", 0.0035, 0.2005, 0.2235], ["B", 0.4394, 0.3818, 0.6268], ["B", 0.8318, 0.0777, 0.547], ["B", 0.3761, 0.2321, 0.4921], ["O", 0.8384, 0.0863, 0.2866], ["O", 0.8426, 0.6158, 0.2999], ["B", 0.1699, 0.6552, 0.3415], ["B", 0.2877, 0.8602, 0.2466], ["O", 0.8245, 0.4254, 0.4061], ["O", 0.1217, 0.0326, 0.2091], ["B", 0.6844, 0.1864, 0.5659], ["B", 0.933, 0.6628, 0.3357], ["O", 0.7548, 0.0249, 0.6531], ["O", 0.1079, 0.8552, 0.7791], ["Al", 0.9798, 0.424, 0.3655], ["O", 0.1996, 0.362, 0.8211], ["O", 0.9964, 0.9771, 0.6391], ["O", 0.8993, 0.4825, 0.4877], ["O", 0.0347, 0.9414, 0.5566], ["O", 0.0832, 0.2126, 0.3019], ["B", 0.9745, 0.9683, 0.5918], ["O", 0.0228, 0.5652, 0.7235], ["Al", 0.5051, 0.6816, 0.6432], ["O", 0.9888, 0.2122, 0.7762], ["B", 0.9289, 0.9773, 0.8704], ["B", 0.1833, 0.8325, 0.8149], ["O", 0.5257, 0.5722, 0.4541], ["O", 0.1255, 0.7884, 0.8585], ["B", 0.2764, 0.9173, 0.3342], ["O", 0.7102, 0.0774, 0.5538], ["Al", 0.4146, 0.0997, 0.4125], ["O", 0.481, 0.7743, 0.8742], ["O", 0.4829, 0.5633, 0.8526], ["B", 0.521, 0.7109, 0.748], ["O", 0.283, 0.9501, 0.6027], ["O", 0.3046, 0.4064, 0.3254], ["O", 0.6197, 0.0318, 0.8156], ["B", 0.5404, 0.6195, 0.2478], ["B", 0.4051, 0.124, 0.7718], ["O", 0.1373, 0.635, 0.5099], ["O", 0.0728, 0.9868, 0.7172], ["B", 0.5398, 0.4618, 0.4631], ["O", 0.9263, 0.134, 0.5119], ["B", 0.2414, 0.6455, 0.6479], ["O", 0.954, 0.7613, 0.3678], ["O", 0.7982, 0.3085, 0.5801], ["O", 0.558, 0.8257, 0.7788], ["O", 0.6908, 0.049, 0.3533], ["O", 0.0534, 0.9862, 0.4583], ["B", 0.9271, 0.4591, 0.4428], ["Al", 0.9809, 0.6262, 0.6728], ["Al", 0.4646, 0.8611, 0.8262], ["Al", 0.2731, 0.0655, 0.2356], ["O", 0.5532, 0.1637, 0.5629], ["O", 0.4811, 0.1876, 0.8123], ["O", 0.4009, 0.2541, 0.6201], ["B", 0.9728, 0.1647, 0.2705], ["O", 0.3089, 0.9353, 0.2079], ["O", 0.6678, 0.6629, 0.2701], ["O", 0.4767, 0.5079, 0.6341], ["B", 0.2246, 0.2801, 0.3018], ["B", 0.8995, 0.1546, 0.4644], ["Al", 0.1413, 0.9751, 0.5066], ["O", 0.465, 0.3882, 0.8002], ["O", 0.8577, 0.9993, 0.5824], ["B", 0.9346, 0.0914, 0.8016], ["O", 0.3484, 0.1773, 0.448], ["O", 0.4765, 0.9889, 0.4346], ["O", 0.1391, 0.4511, 0.7566], ["O", 0.2168, 0.8745, 0.4913], ["O", 0.7025, 0.0456, 0.733], ["B", 0.4652, 0.5115, 0.8075], ["O", 0.8036, 0.9804, 0.7957], ["H", 0.0837, 0.095, 0.2078], ["H", 0.9207, 0.1695, 0.2041], ["H", 0.3065, 0.4916, 0.2088], ["H", 0.5043, 0.1986, 0.1968], ["H", 0.547, 0.43, 0.8866], ["H", 0.1759, 0.2762, 0.8379], ["H", 0.6114, 0.1143, 0.8093], ["H", 0.0347, 0.7823, 0.8622]]}, "definitions": "The barrier for holes is the channel's valence edge less the insulator's, and that for electrons is the insulator's conduction edge less the channel's. By our own rule, the glass's valence edge passes over one filled level for every 20 anions, which in oxides usually puts it 0.2 to 0.7 eV under the highest, and with nitrogen can put it further. Its conduction edge passes over up to as many empty levels that are spread over fewer than ten atoms.", "notes_on_the_results": {"caveats": ["The barriers rest on the dipoles of the film's faces, which the potential and the assumed amount of hydrogen set, and the standard errors leave that out. The potential feels no long-range field, and nothing keeps a film unpolarised. So a stack's barriers are for the film's middle, between faces whose own can differ by up to 1 eV in the stacks that count. An insulator that is grown on a sheet may meet it quite differently, and its screening of the sheet's gap isn't included."]}, "run_times": ["r²SCAN and HSE06 on the channel in our DFT code, 2 runs (3 to 12 atoms): 22 to 28 s each on 16 vCPUs (AMD EPYC, Intel Xeon).", "melt, quench and vibrations of the glass with PET-MAD, 6 runs (125 atoms): 2,141 to 2,921 s each on 4 vCPUs (AMD EPYC).", "r²SCAN relaxation of the glass in our DFT code, 6 runs (125 atoms): 354 to 1,582 s each on 16 vCPUs (AMD EPYC, Intel Xeon).", "levels of the glass in our DFT code, once with HSE06 and twice with dielectric-dependent PBE0, 6 runs (125 atoms): 179 to 398 s each on 16 vCPUs (AMD EPYC, Intel Xeon).", "melt and quench of the film with PET-MAD, 16 runs (152 atoms): 2,791 to 3,656 s each on 4 vCPUs (AMD EPYC).", "relaxation of the sheet on the film with PET-MAD and D3, 16 runs (188 atoms): 478 to 703 s each on 4 vCPUs (AMD EPYC).", "r²SCAN+rVV10 relaxation of the stack in our DFT code, 16 runs (188 atoms): 52 to 246 s each on 16 vCPUs (AMD EPYC, Intel Xeon)."]}